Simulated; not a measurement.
{"formula": "La2S3", "space_group": "Pnma", "property": "relaxed structure and ground state", "method": {"name": "vdW-DF-cx", "program": "VASP 6.6.1", "in_general": "The crystal is relaxed with density functional theory in VASP, a plane-wave PAW code, using vdW-DF-cx, a nonlocal van der Waals functional, with spin. DFT starts from a learned potential's guess (PET-MAD or PET-OMat) where that lies near the starting structure, and from the starting structure too where the guess goes far. A few collinear magnetic orders are tried wherever a moment survives, and the relaxation keeps the starting symmetry unless such an order lowers it. All this is at 0 K, for perfectly ordered crystals, without zero-point energy, spin–orbit coupling or a Hubbard U. VASP gives the energies, forces and stresses, and our own optimiser moves the atoms and the cell, with the stress corrected for the finite cutoff."}, "structure": {"cell": {"a": 7.507, "b": 4.127, "c": 15.683}, "sites": [["La", "4c", 0.1432, 0.25, 0.2045], ["La", "4c", 0.2646, 0.25, 0.9558], ["S", "4c", 0.0081, 0.25, 0.3896], ["S", "4c", 0.1458, 0.25, 0.7798], ["S", "4c", 0.371, 0.25, 0.567]], "relaxed_in": "vdW-DF-cx", "starting_structure": "a measured one from the Crystallography Open Database", "before_relaxation": {"space_group": "Pnma", "cell": {"a": 7.66, "b": 4.22, "c": 15.95}, "sites": [["La", "4c", 0.146, 0.25, 0.204], ["La", "4c", 0.265, 0.25, 0.955], ["S", "4c", 0.009, 0.25, 0.391], ["S", "4c", 0.144, 0.25, 0.779], ["S", "4c", 0.371, 0.25, 0.566]]}}, "values": {"volume_Å3_per_atom": 24.29, "density_g_per_cm3": 5.11, "formation_energy_eV_per_atom": -2.308, "band_gap_eV": 0.9, "least_direct_gap_eV": 0.9, "magnetic_order": "none"}, "measured": ["Measured at an unlisted temperature: a = 7.660 Å, b = 4.220 Å and c = 15.950 Å (Materials Research Bulletin 4, 227, 1969; COD 1527122). The relaxed volume is 5.8% smaller. In the measured cell, the relaxed fractional coordinates put every atom within 0.03 Å of its measured place."], "notes_on_the_results": {"notes": ["Relaxed La₂S₃: space group Pnma, 20 atoms in the primitive cell, 24.29 Å³ per atom, 5.11 g/cm³", "Neighbours: La1 has 8 S at 2.86 to 3.11 Å. La2 has 7 S at 2.87 to 3.04 Å. S1 has 5 La at 2.87 to 3.11 Å. S2 has 5 La (2 at 2.86, 1 at 2.90 and 2 at 3.00 Å). S3 has 5 La (2 at 2.89, 1 at 2.98 and 2 at 2.99 Å).", "Formation energy: −2.308 eV per atom, from double hcp La (space group P6_3/mmc) and orthorhombic S₈ (space group Fddd).", "Magnetism: no moments survive from a start with parallel spins.", "Band gap (vdW-DF-cx): 0.90 eV, direct, at Γ."]}, "run_times": {"this_calculation": ["VASP, vdW-DF-cx single point, 3 runs (20 atoms): from 98 s (12 k-points, spin-polarised, light settings) to 3.0 min (40 k-points) on 32 vCPUs (AMD EPYC), summing to 7.2 min.", "The learned potential PET-OMat, finite-difference Hessian to precondition DFT's relaxation, 2 runs (20 atoms): 10 s each on 4 vCPUs (AMD EPYC).", "VASP, vdW-DF-cx relaxation, 2 runs (20 atoms): 4.7 min (24 k-points, 3 steps) and 5.4 min (12 k-points, 5 steps) on 32 vCPUs (AMD EPYC).", "VASP, vdW-DF-cx single point with band energies (20 atoms, 40 k-points, bands at 90 k-points): 14 min on 32 vCPUs (AMD EPYC).", "Together these used 17 vCPU-hours."]}}